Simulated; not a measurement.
{"series": "Binding of L, with a charge of 0, to give Fe(III) with 1 × L, at a net charge of +3", "what_changes": "the ligand L", "about": "These values are gathered from the members' own records, and the series may have further members that aren't given here. A pair of members is compared in the methods that have both. The methods disagree on it if two put it in opposite orders, each by more than any stated margin, and it's otherwise too close to tell if one is within that margin. Signs are counted likewise. A percentage is null where the mean size is within the margin. Agreement between methods doesn't show that they're right.", "quantities": [{"quantity": "log₁₀ K of binding, with 12 outer waters", "methods_and_checks": ["Single points in def2-TZVPD and SMD water, with any CCSD(T) in a local approximation (DLPNO) and near its basis limit, on B3LYP-D4's structures and vibrations of the lowest forms that a learned potential proposed, at 25 °C. Any CCSD(T) has ωB97M-V's outer waters. All methods share their arrangements, which scatter by about 6 kJ/mol a solute, so small differences between members may be chance. Against 553 binding constants that were measured, or follow from measured constants, ωB97M-V's values with 12 outer waters were 2.5 powers of ten off on average (50% of their mean size), with a mean error of +1.8. The other methods' average misses were: PBE0-D3(BJ) 3.3, r²SCAN-D4 2.9, CCSD(T) 2.5 (on 131). Between like-charged cases that differ only in the ion or the ligand, the 2741 changes were off by 67% of their measured mean size, and 92% of the 1754 of a power of ten or more had the right sign. Within one oxidation state, the 2708 changes were off by 67% of their measured mean size, and 92% of the 1736 of a power of ten or more had the right sign. The check of ωB97M-V, whose marks were 2 powers of ten, 50% and 85%, was missed."], "members": [{"member": "1,2,3-triazole, as C₂H₃N₃", "note": "[Fe(H₂O)₆]³⁺ + C₂H₃N₃ ⇌ [Fe(C₂H₃N₃)(H₂O)₅]³⁺ + H₂O.", "ωB97M-V": -0.9, "PBE0-D3(BJ)": -1.2, "r²SCAN-D4": -1.7}, {"member": "1,2,4-triazole, as C₂H₃N₃", "note": "[Fe(H₂O)₆]³⁺ + C₂H₃N₃ ⇌ [Fe(C₂H₃N₃)(H₂O)₅]³⁺ + H₂O.", "ωB97M-V": -0.1, "PBE0-D3(BJ)": 0.4, "r²SCAN-D4": 0.0}, {"member": "1,3-diaminopropane, as C₃H₁₀N₂", "note": "[Fe(H₂O)₆]³⁺ + C₃H₁₀N₂ ⇌ [Fe(C₃H₁₁N₂)(OH)(H₂O)₄]³⁺ + H₂O.", "ωB97M-V": 9.1, "PBE0-D3(BJ)": 9.3, "r²SCAN-D4": 9.5}, {"member": "3-amino-1,2,4-triazole, as C₂H₄N₄", "note": "[Fe(H₂O)₆]³⁺ + C₂H₄N₄ ⇌ [Fe(C₂H₅N₄)(OH)(H₂O)₄]³⁺ + H₂O.", "ωB97M-V": 1.0, "PBE0-D3(BJ)": 1.5, "r²SCAN-D4": 2.3}, {"member": "acetonitrile, as C₂H₃N", "note": "[Fe(H₂O)₆]³⁺ + C₂H₃N ⇌ [Fe(C₂H₃N)(H₂O)₅]³⁺ + H₂O. Its record lists a doubt.", "ωB97M-V": -2.5, "PBE0-D3(BJ)": -1.8, "r²SCAN-D4": -2.1}, {"member": "ammonia, as NH₃", "note": "[Fe(H₂O)₆]³⁺ + NH₃ ⇌ [Fe(NH₃)(H₂O)₅]³⁺ + H₂O.", "ωB97M-V": 3.5, "PBE0-D3(BJ)": 4.1, "r²SCAN-D4": 3.1}, {"member": "benzimidazole, as C₇H₆N₂", "note": "[Fe(H₂O)₆]³⁺ + C₇H₆N₂ ⇌ [Fe(C₇H₆N₂)(H₂O)₅]³⁺ + H₂O. Its record lists a doubt.", "ωB97M-V": 5.1, "PBE0-D3(BJ)": 5.5, "r²SCAN-D4": 4.9}, {"member": "benzotriazole, as C₆H₅N₃", "note": "[Fe(H₂O)₆]³⁺ + C₆H₅N₃ ⇌ [Fe(C₆H₅N₃)(H₂O)₅]³⁺ + H₂O. Its record lists a doubt.", "ωB97M-V": 0.1, "PBE0-D3(BJ)": 0.0, "r²SCAN-D4": 0.0}, {"member": "diethylenetriamine, as C₄H₁₃N₃", "note": "[Fe(H₂O)₆]³⁺ + C₄H₁₃N₃ ⇌ [Fe(C₄H₁₄N₃)(OH)(H₂O)₃]³⁺ + 2 H₂O.", "ωB97M-V": 15.4, "PBE0-D3(BJ)": 16.2, "r²SCAN-D4": 14.8}, {"member": "ethanolamine, as C₂H₇NO", "note": "[Fe(H₂O)₆]³⁺ + C₂H₇NO ⇌ [Fe(C₂H₇NO)(H₂O)₅]³⁺ + H₂O.", "ωB97M-V": 5.6, "PBE0-D3(BJ)": 5.7, "r²SCAN-D4": 6.2}, {"member": "ethylene glycol, as C₂H₆O₂", "note": "[Fe(H₂O)₆]³⁺ + C₂H₆O₂ ⇌ [Fe(C₂H₆O₂)(H₂O)₄]³⁺ + 2 H₂O.", "ωB97M-V": 0.7, "PBE0-D3(BJ)": 1.9, "r²SCAN-D4": 1.5}, {"member": "ethylenediamine, as C₂H₈N₂", "note": "[Fe(H₂O)₆]³⁺ + C₂H₈N₂ ⇌ [Fe(C₂H₉N₂)(OH)(H₂O)₄]³⁺ + H₂O. Its record lists a doubt.", "ωB97M-V": 9.6, "PBE0-D3(BJ)": 10.7, "r²SCAN-D4": 10.0}, {"member": "hydroxylamine, as NH₂OH", "note": "[Fe(H₂O)₆]³⁺ + NH₂OH ⇌ [Fe(NH₂OH)(H₂O)₅]³⁺ + H₂O.", "ωB97M-V": 5.0, "PBE0-D3(BJ)": 6.6, "r²SCAN-D4": 6.4}, {"member": "imidazole, as C₃H₄N₂", "note": "[Fe(H₂O)₆]³⁺ + C₃H₄N₂ ⇌ [Fe(C₃H₄N₂)(H₂O)₅]³⁺ + H₂O.", "ωB97M-V": 3.4, "PBE0-D3(BJ)": 3.7, "r²SCAN-D4": 3.0}, {"member": "methylamine, as CH₅N", "note": "[Fe(H₂O)₆]³⁺ + CH₅N ⇌ [Fe(CH₅N)(H₂O)₅]³⁺ + H₂O.", "ωB97M-V": 2.6, "PBE0-D3(BJ)": 2.5, "r²SCAN-D4": 1.9}, {"member": "pyrazole, as C₃H₄N₂", "note": "[Fe(H₂O)₆]³⁺ + C₃H₄N₂ ⇌ [Fe(C₃H₄N₂)(H₂O)₅]³⁺ + H₂O.", "ωB97M-V": 1.8, "PBE0-D3(BJ)": 2.0, "r²SCAN-D4": 1.6}, {"member": "pyridine, as C₅H₅N", "note": "[Fe(H₂O)₆]³⁺ + C₅H₅N ⇌ [Fe(C₅H₅N)(H₂O)₅]³⁺ + H₂O.", "ωB97M-V": 1.2, "PBE0-D3(BJ)": 1.7, "r²SCAN-D4": 0.7}, {"member": "thiazole, as C₃H₃NS", "note": "[Fe(H₂O)₆]³⁺ + C₃H₃NS ⇌ [Fe(C₃H₃NS)(H₂O)₅]³⁺ + H₂O.", "ωB97M-V": 1.3, "PBE0-D3(BJ)": 2.1, "r²SCAN-D4": 1.3}, {"member": "thiourea, as CH₄N₂S", "note": "[Fe(H₂O)₆]³⁺ + CH₄N₂S ⇌ [Fe(CH₄N₂S)(H₂O)₅]³⁺ + H₂O. Its record lists a doubt.", "ωB97M-V": -0.6, "PBE0-D3(BJ)": 0.6, "r²SCAN-D4": 1.0}, {"member": "triethanolamine, as C₆H₁₅NO₃", "note": "[Fe(H₂O)₆]³⁺ + C₆H₁₅NO₃ ⇌ [Fe(C₆H₁₅NO₃)(H₂O)₅]³⁺ + H₂O.", "ωB97M-V": 8.2, "PBE0-D3(BJ)": 8.0, "r²SCAN-D4": 9.2}, {"member": "triethylenetetramine, as C₆H₁₈N₄", "note": "[Fe(H₂O)₆]³⁺ + C₆H₁₈N₄ ⇌ [Fe(C₆H₁₉N₄)(OH)(H₂O)₂]³⁺ + 3 H₂O.", "ωB97M-V": 21.0, "PBE0-D3(BJ)": 23.1, "r²SCAN-D4": 20.5}, {"member": "urea, as CH₄N₂O", "note": "[Fe(H₂O)₆]³⁺ + CH₄N₂O ⇌ [Fe(CH₄N₂O)(H₂O)₅]³⁺ + H₂O.", "ωB97M-V": 3.2, "PBE0-D3(BJ)": 3.2, "r²SCAN-D4": 3.4}], "agreement": {"margin": 0.5, "all methods": {"on_each_member's_sign": {"agree": 19, "disagree": 1, "too_close_to_tell": 2}, "on_each_pair's_order": {"agree": 201, "disagree": 4, "too_close_to_tell": 26}}, "PBE0-D3(BJ) against ωB97M-V": {"on_each_member's_sign": {"agree": 19, "disagree": 1, "too_close_to_tell": 2}, "on_each_pair's_order": {"agree": 208, "disagree": 2, "too_close_to_tell": 21}, "mean_difference": 0.55, "mean_absolute_difference_as_percent_of_the_mean_size": 13.2, "mean_absolute_difference_in_changes_between_members_as_percent_of_their_mean_size": 11.7}, "r²SCAN-D4 against ωB97M-V": {"on_each_member's_sign": {"agree": 19, "disagree": 1, "too_close_to_tell": 2}, "on_each_pair's_order": {"agree": 203, "disagree": 2, "too_close_to_tell": 26}, "mean_difference": 0.173, "mean_absolute_difference_as_percent_of_the_mean_size": 12.4, "mean_absolute_difference_in_changes_between_members_as_percent_of_their_mean_size": 13.9}}}, {"quantity": "log₁₀ K of binding, with no outer waters", "methods_and_checks": ["Single points in def2-TZVPD and SMD water, with any CCSD(T) in a local approximation (DLPNO) and near its basis limit, on B3LYP-D4's structures and vibrations of the lowest forms that a learned potential proposed, at 25 °C. Each species' form was chosen by ωB97M-V, allowing for outer waters, and so needn't be its lowest without them, or in another method. Against 553 binding constants that were measured, or follow from measured constants, ωB97M-V's values with no outer waters were 9.3 powers of ten off on average (185% of their mean size), with a mean error of +9.3. The other methods' average misses were: PBE0-D3(BJ) 10.0, r²SCAN-D4 10.1, LC-ωPBE-D3(BJ) 10.4, CCSD(T) 9.1 (on 188). Between like-charged cases that differ only in the ion or the ligand, the 2741 changes were off by 121% of their measured mean size, and 93% of the 1754 of a power of ten or more had the right sign. Within one oxidation state, the 2708 changes were off by 120% of their measured mean size, and 93% of the 1736 of a power of ten or more had the right sign. The check of ωB97M-V, whose marks were 2 powers of ten, 50% and 85%, was missed."], "members": [{"member": "1,2,3-triazole, as C₂H₃N₃", "note": "[Fe(H₂O)₆]³⁺ + C₂H₃N₃ ⇌ [Fe(C₂H₃N₃)(H₂O)₅]³⁺ + H₂O.", "ωB97M-V": 1.1, "PBE0-D3(BJ)": 2.1, "r²SCAN-D4": 1.3, "LC-ωPBE-D3(BJ)": 2.5}, {"member": "1,2,4-triazole, as C₂H₃N₃", "note": "[Fe(H₂O)₆]³⁺ + C₂H₃N₃ ⇌ [Fe(C₂H₃N₃)(H₂O)₅]³⁺ + H₂O.", "ωB97M-V": 1.6, "PBE0-D3(BJ)": 2.5, "r²SCAN-D4": 1.8, "LC-ωPBE-D3(BJ)": 2.9}, {"member": "1,3-diaminopropane, as C₃H₁₀N₂", "note": "[Fe(H₂O)₆]³⁺ + C₃H₁₀N₂ ⇌ [Fe(C₃H₁₁N₂)(OH)(H₂O)₄]³⁺ + H₂O.", "ωB97M-V": 19.4, "PBE0-D3(BJ)": 21.0, "r²SCAN-D4": 21.5, "LC-ωPBE-D3(BJ)": 22.2}, {"member": "3-amino-1,2,4-triazole, as C₂H₄N₄", "note": "[Fe(H₂O)₆]³⁺ + C₂H₄N₄ ⇌ [Fe(C₂H₅N₄)(OH)(H₂O)₄]³⁺ + H₂O.", "ωB97M-V": 5.2, "PBE0-D3(BJ)": 6.8, "r²SCAN-D4": 7.4, "LC-ωPBE-D3(BJ)": 7.9}, {"member": "acetonitrile, as C₂H₃N", "note": "[Fe(H₂O)₆]³⁺ + C₂H₃N ⇌ [Fe(C₂H₃N)(H₂O)₅]³⁺ + H₂O. Its record lists a doubt.", "ωB97M-V": -1.7, "PBE0-D3(BJ)": -0.8, "r²SCAN-D4": -1.1, "LC-ωPBE-D3(BJ)": -0.8}, {"member": "ammonia, as NH₃", "note": "[Fe(H₂O)₆]³⁺ + NH₃ ⇌ [Fe(NH₃)(H₂O)₅]³⁺ + H₂O.", "ωB97M-V": 7.2, "PBE0-D3(BJ)": 8.0, "r²SCAN-D4": 7.1, "LC-ωPBE-D3(BJ)": 8.4}, {"member": "benzimidazole, as C₇H₆N₂", "note": "[Fe(H₂O)₆]³⁺ + C₇H₆N₂ ⇌ [Fe(C₇H₆N₂)(H₂O)₅]³⁺ + H₂O. Its record lists a doubt.", "ωB97M-V": 4.7, "PBE0-D3(BJ)": 5.8, "r²SCAN-D4": 5.9, "LC-ωPBE-D3(BJ)": 6.2}, {"member": "benzotriazole, as C₆H₅N₃", "note": "[Fe(H₂O)₆]³⁺ + C₆H₅N₃ ⇌ [Fe(C₆H₅N₃)(H₂O)₅]³⁺ + H₂O. Its record lists a doubt.", "ωB97M-V": 0.2, "PBE0-D3(BJ)": 1.4, "r²SCAN-D4": 1.4, "LC-ωPBE-D3(BJ)": 1.6}, {"member": "diethylenetriamine, as C₄H₁₃N₃", "note": "[Fe(H₂O)₆]³⁺ + C₄H₁₃N₃ ⇌ [Fe(C₄H₁₄N₃)(OH)(H₂O)₃]³⁺ + 2 H₂O.", "ωB97M-V": 27.1, "PBE0-D3(BJ)": 29.7, "r²SCAN-D4": 28.9, "LC-ωPBE-D3(BJ)": 31.3}, {"member": "ethanolamine, as C₂H₇NO", "note": "[Fe(H₂O)₆]³⁺ + C₂H₇NO ⇌ [Fe(C₂H₇NO)(H₂O)₅]³⁺ + H₂O.", "ωB97M-V": 12.8, "PBE0-D3(BJ)": 14.6, "r²SCAN-D4": 16.3, "LC-ωPBE-D3(BJ)": 14.8}, {"member": "ethylene glycol, as C₂H₆O₂", "note": "[Fe(H₂O)₆]³⁺ + C₂H₆O₂ ⇌ [Fe(C₂H₆O₂)(H₂O)₄]³⁺ + 2 H₂O.", "ωB97M-V": 0.7, "PBE0-D3(BJ)": 0.6, "r²SCAN-D4": 0.9, "LC-ωPBE-D3(BJ)": 1.4}, {"member": "ethylenediamine, as C₂H₈N₂", "note": "[Fe(H₂O)₆]³⁺ + C₂H₈N₂ ⇌ [Fe(C₂H₉N₂)(OH)(H₂O)₄]³⁺ + H₂O. Its record lists a doubt.", "ωB97M-V": 18.9, "PBE0-D3(BJ)": 20.8, "r²SCAN-D4": 20.9, "LC-ωPBE-D3(BJ)": 21.5}, {"member": "hydroxylamine, as NH₂OH", "note": "[Fe(H₂O)₆]³⁺ + NH₂OH ⇌ [Fe(NH₂OH)(H₂O)₅]³⁺ + H₂O.", "ωB97M-V": 7.6, "PBE0-D3(BJ)": 9.0, "r²SCAN-D4": 10.1, "LC-ωPBE-D3(BJ)": 8.9}, {"member": "imidazole, as C₃H₄N₂", "note": "[Fe(H₂O)₆]³⁺ + C₃H₄N₂ ⇌ [Fe(C₃H₄N₂)(H₂O)₅]³⁺ + H₂O.", "ωB97M-V": 5.6, "PBE0-D3(BJ)": 6.5, "r²SCAN-D4": 5.9, "LC-ωPBE-D3(BJ)": 7.0}, {"member": "methylamine, as CH₅N", "note": "[Fe(H₂O)₆]³⁺ + CH₅N ⇌ [Fe(CH₅N)(H₂O)₅]³⁺ + H₂O.", "ωB97M-V": 6.6, "PBE0-D3(BJ)": 7.5, "r²SCAN-D4": 6.7, "LC-ωPBE-D3(BJ)": 8.0}, {"member": "pyrazole, as C₃H₄N₂", "note": "[Fe(H₂O)₆]³⁺ + C₃H₄N₂ ⇌ [Fe(C₃H₄N₂)(H₂O)₅]³⁺ + H₂O.", "ωB97M-V": 3.2, "PBE0-D3(BJ)": 4.4, "r²SCAN-D4": 4.3, "LC-ωPBE-D3(BJ)": 4.4}, {"member": "pyridine, as C₅H₅N", "note": "[Fe(H₂O)₆]³⁺ + C₅H₅N ⇌ [Fe(C₅H₅N)(H₂O)₅]³⁺ + H₂O.", "ωB97M-V": 3.2, "PBE0-D3(BJ)": 4.1, "r²SCAN-D4": 3.6, "LC-ωPBE-D3(BJ)": 4.6}, {"member": "thiazole, as C₃H₃NS", "note": "[Fe(H₂O)₆]³⁺ + C₃H₃NS ⇌ [Fe(C₃H₃NS)(H₂O)₅]³⁺ + H₂O.", "ωB97M-V": 1.4, "PBE0-D3(BJ)": 2.0, "r²SCAN-D4": 1.1, "LC-ωPBE-D3(BJ)": 2.9}, {"member": "thiourea, as CH₄N₂S", "note": "[Fe(H₂O)₆]³⁺ + CH₄N₂S ⇌ [Fe(CH₄N₂S)(H₂O)₅]³⁺ + H₂O. Its record lists a doubt.", "ωB97M-V": 2.6, "PBE0-D3(BJ)": 4.6, "r²SCAN-D4": 5.1, "LC-ωPBE-D3(BJ)": 4.7}, {"member": "triethanolamine, as C₆H₁₅NO₃", "note": "[Fe(H₂O)₆]³⁺ + C₆H₁₅NO₃ ⇌ [Fe(C₆H₁₅NO₃)(H₂O)₅]³⁺ + H₂O.", "ωB97M-V": 19.5, "PBE0-D3(BJ)": 21.3, "r²SCAN-D4": 22.6, "LC-ωPBE-D3(BJ)": 21.5}, {"member": "triethylenetetramine, as C₆H₁₈N₄", "note": "[Fe(H₂O)₆]³⁺ + C₆H₁₈N₄ ⇌ [Fe(C₆H₁₉N₄)(OH)(H₂O)₂]³⁺ + 3 H₂O.", "ωB97M-V": 35.6, "PBE0-D3(BJ)": 39.0, "r²SCAN-D4": 37.4, "LC-ωPBE-D3(BJ)": 41.5}, {"member": "urea, as CH₄N₂O", "note": "[Fe(H₂O)₆]³⁺ + CH₄N₂O ⇌ [Fe(CH₄N₂O)(H₂O)₅]³⁺ + H₂O.", "ωB97M-V": 4.4, "PBE0-D3(BJ)": 4.9, "r²SCAN-D4": 5.5, "LC-ωPBE-D3(BJ)": 4.6}], "agreement": {"margin": 0.5, "all methods": {"on_each_member's_sign": {"agree": 21, "disagree": 0, "too_close_to_tell": 1}, "on_each_pair's_order": {"agree": 204, "disagree": 4, "too_close_to_tell": 23}}, "PBE0-D3(BJ) against ωB97M-V": {"on_each_member's_sign": {"agree": 21, "disagree": 0, "too_close_to_tell": 1}, "on_each_pair's_order": {"agree": 213, "disagree": 0, "too_close_to_tell": 18}, "mean_difference": 1.31, "mean_absolute_difference_as_percent_of_the_mean_size": 15.3, "mean_absolute_difference_in_changes_between_members_as_percent_of_their_mean_size": 8.1}, "r²SCAN-D4 against ωB97M-V": {"on_each_member's_sign": {"agree": 21, "disagree": 0, "too_close_to_tell": 1}, "on_each_pair's_order": {"agree": 207, "disagree": 3, "too_close_to_tell": 21}, "mean_difference": 1.26, "mean_absolute_difference_as_percent_of_the_mean_size": 15.0, "mean_absolute_difference_in_changes_between_members_as_percent_of_their_mean_size": 12.6}, "LC-ωPBE-D3(BJ) against ωB97M-V": {"on_each_member's_sign": {"agree": 21, "disagree": 0, "too_close_to_tell": 1}, "on_each_pair's_order": {"agree": 210, "disagree": 0, "too_close_to_tell": 21}, "mean_difference": 1.87, "mean_absolute_difference_as_percent_of_the_mean_size": 21.6, "mean_absolute_difference_in_changes_between_members_as_percent_of_their_mean_size": 12.0}}}, {"quantity": "the product's shortest bond from the centre to that ligand, in Å", "methods_and_checks": ["B3LYP-D4 in C-PCM water, with no outer waters. Each species' form was chosen by ωB97M-V, allowing for outer waters, and so needn't be its lowest without them, or in another method."], "members": [{"member": "1,2,3-triazole, as C₂H₃N₃", "note": "In [Fe(C₂H₃N₃)(H₂O)₅]³⁺.", "B3LYP-D4": 2.084}, {"member": "1,2,4-triazole, as C₂H₃N₃", "note": "In [Fe(C₂H₃N₃)(H₂O)₅]³⁺.", "B3LYP-D4": 2.064}, {"member": "1,3-diaminopropane, as C₃H₁₀N₂", "note": "In [Fe(C₃H₁₁N₂)(OH)(H₂O)₄]³⁺.", "B3LYP-D4": 2.137}, {"member": "3-amino-1,2,4-triazole, as C₂H₄N₄", "note": "In [Fe(C₂H₅N₄)(OH)(H₂O)₄]³⁺.", "B3LYP-D4": 2.107}, {"member": "acetonitrile, as C₂H₃N", "note": "In [Fe(C₂H₃N)(H₂O)₅]³⁺.", "B3LYP-D4": 2.053}, {"member": "ammonia, as NH₃", "note": "In [Fe(NH₃)(H₂O)₅]³⁺.", "B3LYP-D4": 2.094}, {"member": "benzimidazole, as C₇H₆N₂", "note": "In [Fe(C₇H₆N₂)(H₂O)₅]³⁺.", "B3LYP-D4": 2.017}, {"member": "benzotriazole, as C₆H₅N₃", "note": "In [Fe(C₆H₅N₃)(H₂O)₅]³⁺.", "B3LYP-D4": 2.064}, {"member": "diethylenetriamine, as C₄H₁₃N₃", "note": "In [Fe(C₄H₁₄N₃)(OH)(H₂O)₃]³⁺.", "B3LYP-D4": 2.163}, {"member": "ethanolamine, as C₂H₇NO", "note": "In [Fe(C₂H₇NO)(H₂O)₅]³⁺.", "B3LYP-D4": 1.795}, {"member": "ethylene glycol, as C₂H₆O₂", "note": "In [Fe(C₂H₆O₂)(H₂O)₄]³⁺.", "B3LYP-D4": 2.035}, {"member": "ethylenediamine, as C₂H₈N₂", "note": "In [Fe(C₂H₉N₂)(OH)(H₂O)₄]³⁺.", "B3LYP-D4": 2.143}, {"member": "hydroxylamine, as NH₂OH", "note": "In [Fe(NH₂OH)(H₂O)₅]³⁺.", "B3LYP-D4": 1.902}, {"member": "imidazole, as C₃H₄N₂", "note": "In [Fe(C₃H₄N₂)(H₂O)₅]³⁺.", "B3LYP-D4": 2.022}, {"member": "methylamine, as CH₅N", "note": "In [Fe(CH₅N)(H₂O)₅]³⁺.", "B3LYP-D4": 2.103}, {"member": "pyrazole, as C₃H₄N₂", "note": "In [Fe(C₃H₄N₂)(H₂O)₅]³⁺.", "B3LYP-D4": 2.024}, {"member": "pyridine, as C₅H₅N", "note": "In [Fe(C₅H₅N)(H₂O)₅]³⁺.", "B3LYP-D4": 2.079}, {"member": "thiazole, as C₃H₃NS", "note": "In [Fe(C₃H₃NS)(H₂O)₅]³⁺.", "B3LYP-D4": 2.071}, {"member": "thiourea, as CH₄N₂S", "note": "In [Fe(CH₄N₂S)(H₂O)₅]³⁺.", "B3LYP-D4": 2.353}, {"member": "triethanolamine, as C₆H₁₅NO₃", "note": "In [Fe(C₆H₁₅NO₃)(H₂O)₅]³⁺.", "B3LYP-D4": 1.815}, {"member": "triethylenetetramine, as C₆H₁₈N₄", "note": "In [Fe(C₆H₁₉N₄)(OH)(H₂O)₂]³⁺.", "B3LYP-D4": 2.17}, {"member": "urea, as CH₄N₂O", "note": "In [Fe(CH₄N₂O)(H₂O)₅]³⁺.", "B3LYP-D4": 1.898}]}]}